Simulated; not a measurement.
{"step": "SiBr2CH3* → SiBrCH3* + Br*", "face": "Mo₅Si₃(110)", "about": "Part of a network of reactions for the thermal atomic layer deposition of Mo5Si3 on itself. The slab was cut from the crystal at rev-vdW-DF2's lattice (a = 9.661, c = 4.905 Å), and is 6.8 Å thick, with its lowest 39% of atoms held and Si outermost. In rev-vdW-DF2 it had the lowest surface energy of 18 endings of 3 low-index faces that aren't polar, each in its smallest cell, at chemical potentials midway between those of the film's equilibria with its two neighbouring solids. In rev-vdW-DF2's tests of this slab with Cl, CO and an adatom, a finer k-mesh than the energies' moved an energy of adsorption by up to 0.01 eV (0.7%), a wider cell (where the site was the same) by 0.010 eV (0.5%), and more held layers by 0.11 eV (5.8%), where the percentages are of those energies' mean size.", "method": "Plane-wave PAW DFT in our DFT code. rev-vdW-DF2 made the structures and vibrations, from starts that learned potentials proposed, and r²SCAN+rVV10, optB88-vdW and RPBE are single points on those structures. optB88-vdW is close kin to rev-vdW-DF2, so their agreement shows little, and RPBE has no dispersion, so it binds large fragments too weakly. A star marks what is adsorbed. Each fragment is alone in its cell on a clean face, where a film that grows is crowded and rough. Energies are electronic, with no zero-point energy unless they say so. The slab is Mo30Si24, with its lowest 21 atoms held, in a cell of 1.01 nm² by 25 Å, with a dipole correction. Its k-mesh is 2×2 shifted for structures and 3×3 for energies, which are extrapolated from a Gaussian smearing of 0.2 eV. Each energy had a search for lower electronic states. rev-vdW-DF2's also tested for a magnet, and the other methods have spin only where it found one. Wavenumbers are with the slab held still, so by the reduced mass the stretch of a bond to one of its atoms is too low, by up to about half where that atom is much the lighter. Reactants and products are each at their lowest found, and apart, from runs that aren't among those timed here. Atoms count as bonded within 1.22 times the sum of their covalent radii plus 0.1 Å, and hollows of different stacking aren't told apart.", "search": "The learned potential PET-MAD began 18 scans and 40 guesses with the bonds half made, and refined the lowest, which it also tried at 24 other places. Another learned potential climbed from 32 copies of the lowest tops. DFT tried 4 of the lowest paths, and a lower one may exist. Moves between sites and conformers are taken to be faster than the step. One calculator jumped between all these structures, which is the likely cause of any warning on its trajectory's energy.", "known_errors": ["Against 15 barriers of small molecules on Ru, Rh, Ir and NiAl, derived from measurements (three are those of functionals that match molecular beams, one of them RPBE), the mean absolute error was 0.41 eV (46% of the mean size) in rev-vdW-DF2, 0.50 (55%) in r²SCAN+rVV10, 0.35 (39%) in optB88-vdW and 0.16 (18%) in RPBE. On average rev-vdW-DF2 put the 7 from the gas 0.56 eV (77%) too low, the 5 splittings on the surface 0.29 eV (31%) too low and the 3 recombinations 0.28 eV (22%) too high. In rev-vdW-DF2, 29 differences between them of over 0.2 eV (0.87 on average) were 58% off, and 86% had the right sign. So rev-vdW-DF2 missed our pass mark (0.2 eV and 25%, with differences under 50% off and 85% right in sign). RPBE met it. Trends between faces are barely tested. No measured case had a halogen, a precursor or a large ligand, or was on Mo or a silicide.", "A random 162 steps were searched again on PET-MAD alone, about three times as hard and from another seed. In rev-vdW-DF2 its top was over 0.1 eV lower (about 14% of a typical barrier) in 24, and that much higher in 11. Only 10 of the lower ones were converged saddles that lead to the products, and those were at most 0.5 eV lower.", "As a test of the program alone, VASP made r²SCAN+rVV10 single points on the same structures for 1099 steps of smaller fragments without spin. Its barriers differed from our DFT code's by a mean 0.004 eV (0.6% of their mean size), and by at most 0.03."], "outcome": "The top is a saddle that was converged on DFT's forces, with a negative curvature along its mode. DFT relaxations from its two sides gave the structures before and after it. Those could stop at 0.05 eV/Å, so either may be a shelf and no true minimum. The saddle's mode hardly changes the reacting Si–Br distance, so it's mainly another motion, such as a turn, a slide or an approach to the slab.", "top_above_the_reactants_eV": {"rev-vdW-DF2": 0.19, "r²SCAN+rVV10": 0.2, "optB88-vdW": 0.19, "RPBE": 0.11, "range": "0.09 eV, 52% of their mean size (0.01 eV without RPBE)"}, "reaction_energy_eV": {"rev-vdW-DF2": -0.93, "r²SCAN+rVV10": -0.99, "optB88-vdW": -0.94, "RPBE": -0.92, "range": "0.07 eV, 7% of their mean size (0.06 eV without RPBE)", "signs": "agree"}, "rates": {"about": "By transition-state theory, at kT/h over the highest in free energy of the top and the two sides, with no tunnelling, diffusion or count of equivalent paths. Where two fragments meet, a constant is per site, and is to be multiplied by both coverages. The adsorbate's atoms vibrate harmonically on a rigid slab, with imaginary modes and those under 50 cm⁻¹ raised to that, which understates the entropy of what is loosely bound.", "°C": [200, 300, 400], "forward": {"rev-vdW-DF2_zero_point_change_to_the_top_eV": -0.01, "rev-vdW-DF2_prefactor_over_the_top_at_300_°C_per_s": "4.1e+12", "log10_rate_constant_per_s": {"rev-vdW-DF2": [10.7, 11.0, 11.3], "r²SCAN+rVV10": [10.6, 11.0, 11.2], "optB88-vdW": [10.7, 11.1, 11.3], "RPBE": [11.6, 11.8, 11.9], "range": [1.0, 0.8, 0.7], "range_without_RPBE": [0.1, 0.1, 0.1]}}, "backward": {"rev-vdW-DF2_zero_point_change_to_the_top_eV": 0.0, "rev-vdW-DF2_prefactor_over_the_top_at_300_°C_per_s": "1.9e+12", "log10_rate_constant_per_s": {"rev-vdW-DF2": [0.3, 2.4, 3.9], "r²SCAN+rVV10": [-0.4, 1.8, 3.4], "optB88-vdW": [0.3, 2.4, 3.8], "RPBE": [1.3, 3.2, 4.6], "range": [1.7, 1.4, 1.2], "range_without_RPBE": [0.7, 0.6, 0.5]}}}, "in_rev-vdW-DF2": {"apart": {"SiBr2CH3*": "Si to 1 Mo; Br to 1 Mo", "Br*": "Br to 2 Mo", "SiBrCH3*": "Si to 2 Mo"}, "along_the_path": {"before": {"eV_against_the_top_on_the_structures_mesh": -0.17, "parting_Si5–Br7_Å": 2.31, "bonded": "Si to 1 Mo; Br to 1 Mo"}, "top": {"eV_against_the_top_on_the_structures_mesh": 0.0, "parting_Si5–Br7_Å": 2.44, "bonded": "Si to 1 Mo; Br to 1 Si"}, "after": {"eV_against_the_top_on_the_structures_mesh": -0.45, "parting_Si5–Br7_Å": 4.14, "bonded": "Si to 2 Mo; Br to 1 Si"}}, "at_the_top": {"bonds_to_the_slab_Å": {"Si5–Mo(s)": [2.5], "Br7–Si(s)": [2.76]}, "own_bonds_Å": {"C1–H2": 1.1, "C1–H3": 1.1, "C1–H4": 1.1, "C1–Si5": 1.88, "Si5–Br6": 2.31, "Si5–Br7": 2.44}, "bader_charge_e": -0.31, "bader_charges_e": {"C1": -0.72, "H2": 0.02, "H3": 0.04, "H4": 0.02, "Si5": 1.53, "Br6": -0.65, "Br7": -0.56}, "work_function_eV": {"clean": 4.92, "with_it": 4.96}, "d_band_centre_of_the_bonded_atoms_when_clean_eV": -0.32, "largest_move_of_a_slab_atom_Å": 0.13, "wavenumbers_cm-1": "10i 31 36 61 78 109 147 174 193 225 271 350 673 757 771 1223 1386 1390 2933 3008 3031", "structure_Å": "C1 0.00 0.00 2.64; H2 -0.24 -1.04 2.38; H3 -0.22 0.16 3.71; H4 1.07 0.16 2.46; Si5 -1.04 1.15 1.57; Br6 -3.16 0.73 2.39; Br7 -0.62 3.27 2.68; Mo(s) -0.78 1.52 -0.89; Si(s) -0.31 3.89 0.01"}}, "run_times": ["a search for a fragment's poses with the learned potential PET-MAD (61 atoms): 442 s on 16 vCPUs (Intel Xeon).", "a search for a step's saddles with the learned potential PET-MAD (61 atoms): 435 s on 16 vCPUs (AMD EPYC).", "rev-vdW-DF2 search for a saddle and its ends in our DFT code, with the learned potential PET-MAD choosing the steps, 2 runs (61 atoms): 318 to 1,572 s each on 16 vCPUs (AMD EPYC, Intel Xeon).", "rev-vdW-DF2 relaxation of a slab in our DFT code (54 atoms): 20 s on 16 vCPUs (AMD EPYC).", "rev-vdW-DF2 single point on a slab in our DFT code, with a search for lower electronic states, 3 runs (54 to 61 atoms): 17 to 190 s each on 16 vCPUs (AMD EPYC, Intel Xeon).", "r²SCAN+rVV10 single point on a slab in our DFT code, with a search for lower electronic states, 2 runs (54 to 61 atoms): 51 to 155 s each on 16 vCPUs (AMD EPYC).", "optB88-vdW single point on a slab in our DFT code, with a search for lower electronic states, 2 runs (54 to 61 atoms): 41 to 46 s each on 16 vCPUs (Intel Xeon).", "RPBE single point on a slab in our DFT code, with a search for lower electronic states, 2 runs (54 to 61 atoms): 41 to 50 s each on 16 vCPUs (Intel Xeon).", "searches for saddles and their ends with a learned potential, and not DFT (61 atoms): 20 s on one shared H100.", "rev-vdW-DF2 force constants of an adsorbate by finite differences in our DFT code, 2 runs (61 atoms): 233 to 374 s each on 16 vCPUs (AMD EPYC, Intel Xeon)."]}